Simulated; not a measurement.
{"formula": "Zr2Tc", "space_group": "Cmcm", "property": "orbital make-up of the electronic states", "method": {"name": "r²SCAN, with Löwdin's projections of the states", "program": "our DFT code", "known_error": "In our tests on 61 crystals, our DFT code and VASP agreed within 0.05 eV on a centre and 1 point on a share nine times in ten, but another choice of orbitals often changes a share by 10 to 60% of itself, and typically moves a centre by 0.1 eV, or by 0.3 for an early metal's d and 0.7 for a metal's p."}, "notes": ["Our DFT code projects the states on free atoms' orbitals, made orthogonal by Löwdin's method, and our own script averages over energy, so counts and shares are approximate.", "A shell's centre is the mean energy of the middle 80% of its filled states, over all its element's atoms, and its marks are the means around their 10% and 90% points. Its count includes its share of the bonds, so a formally empty shell has one too.", "Energies are from the Fermi level, and states are counted down to −12 eV, or −17 for Zr 4d. A shell may have gaps between its marks, so its centre is a mean and needn't be a level. Weight in a distant band can pull a mark far out, and the centre too.", "Densities of states are of both spins, and are converged to about 5%, except beside narrow peaks and in dips. Those at the Fermi level are averaged over about 0.1 eV, so beside a steep edge they take in its tail.", "The rest of the states lies in shells that aren't named, such as most elements' outer s, or in no orbital, as between the atoms. Most metals' empty p shells aren't projected on, so their neighbours' counts and shares take in part of that weight."], "values": {"filled_shells": {"Zr 4d": {"electrons_per_atom": 3.0, "centre_eV": -1.8, "lower_mark_eV": -3.3, "upper_mark_eV": -0.4}, "Tc 4d": {"electrons_per_atom": 6.3, "centre_eV": -1.85, "lower_mark_eV": -3.2, "upper_mark_eV": -0.7}}, "states_at_the_fermi_level_per_eV_per_atom": 0.67, "mean_states_per_eV_per_atom_in_ranges_from_the_fermi_level": {"−1.5 to 0 eV": 1.22, "−0.3 to 0 eV": 0.76, "0 to 0.3 eV": 0.61, "0 to 1.5 eV": 0.64}, "shares_at_the_fermi_level_percent": {"Zr 4d": 63, "Tc 4d": 19, "the rest": 17}, "states_at_the_fermi_level_per_eV_per_atom_of_its_element": {"Zr 4d": 0.64, "Tc 4d": 0.39}}, "structure": {"cell": {"a": 3.344, "b": 14.447, "c": 4.871}, "sites": [["Zr", "4c", 0, 0.0749, 0.25], ["Zr", "4c", 0, 0.7744, 0.25], ["Tc", "4c", 0, 0.4214, 0.25]], "relaxed_in": "r²SCAN", "starting_structure": "a calculated one from the Open Quantum Materials Database"}, "ground_state": {"method": "r²SCAN", "program": "our DFT code", "energy_above_hull_meV_per_atom": 0, "magnetic_order": "none"}, "notes_on_the_results": {"notes": ["Within 1.5 eV of the Fermi level the density of states, per eV and atom and averaged over about 0.1 eV, is highest (1.60) at −0.80 eV. Within 1.5 eV of the Fermi level it is lowest (0.54) at +0.80 eV."]}, "run_times": {"this_property": ["Our DFT code, r²SCAN single point with density of states (6 atoms, 847 k-points, 5,600-point k-mesh for the density of states): 33 s on 16 vCPUs (Intel Xeon)."]}}